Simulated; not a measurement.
{"formula": "Sr2CrO3Cl", "space_group": "P4/nmm", "property": "refractive index and optical absorption", "method": {"name": "r²SCAN+U by independent particles, moved to HSE06's gap, without excitons, local fields, phonons or spin–orbit coupling", "program": "dft", "known_error": "We have no test on magnets, and in our tests on 54 other crystals with direct gaps over 1.2 eV, it missed the refractive index measured below the gap by 3% on average."}, "notes": ["In a magnet one shift for all transitions is crude, and those within an ion's own shell, which colour many such crystals, are missing.", "The onsets share the error of HSE06's gap. In our tests on 44 magnetic insulators of 3d metals, HSE06 missed the measured gap, mostly an edge of absorption, by 0.7 eV on average, and was usually too wide.", "The remaining notes are on the crystal's structure and ground state.", "In our tests on oxides, the gap in r²SCAN with a U missed measured ones by 0.5 eV on average, and was about as often too wide as too narrow.", "r²SCAN+U can choose the wrong magnetic order, or give one to a crystal that really has none."], "caution": "Some of these results are doubtful; see the notes after them.", "values": {"refractive_index_at_long_wavelengths": 1.92, "electronic_permittivity": 3.67, "refractive_index_at_589_nm": 1.95, "refractive_index_at_589_nm_by_polarisation": {"across c": 1.95, "along c": 1.96}, "birefringence_at_long_wavelengths": 0.008, "birefringence_at_589_nm": 0.004, "abbe_number": 34, "onset_of_direct_absorption_at_1_per_μm_eV": 4.08, "onset_above_band_gap_eV": 0.22, "onset_of_direct_absorption_at_10_per_μm_eV": 4.81, "direct_absorption_at_589_nm_per_μm": 0, "efficiency_of_an_ideal_solar_cell_0.5_μm_thick_by_direct_absorption_percent": 0.0}, "structure": {"origin_choice": 2, "cell": {"a": 3.937, "c": 14.099}, "sites": [["Sr", "2c", 0.25, 0.25, 0.0952], ["Sr", "2c", 0.25, 0.25, 0.3411], ["Cr", "2c", 0.25, 0.25, 0.7888], ["O", "2c", 0.25, 0.25, 0.9223], ["O", "4f", 0.75, 0.25, 0.2283], ["Cl", "2c", 0.25, 0.25, 0.5797]], "relaxed_in": "r²SCAN+U (U = 1 eV on Cr)", "starting_structure": "a calculated one, made by putting other elements into a structure from the Materials Project or the Crystallography Open Database and relaxing it with the learned potential PET-OMat"}, "ground_state": {"method": "r²SCAN+U", "program": "dft", "energy_above_hull_meV_per_atom": 0, "magnetic_order": "antiferromagnetic"}, "notes_on_the_results": {"notes": ["Every transition is moved up by 1.33 eV, which makes the least direct gap 3.92 eV, as in HSE06. The band gap in HSE06 is 3.85 eV, and without phonons nothing is absorbed between the two.", "The transition across r²SCAN+U's least direct gap is weak: its Kane energy 2|p|²/m is 0.07 eV, as a mean over polarisations (0.10 across c and 0.00 along c). That is summed over the 2 transitions within about 0.03 eV of the lowest. The first transition at that point whose mean Kane energy is 1 eV or more lies 1.76 eV higher.", "Some polarisation reaches 1 per μm at 3.94 eV, and at 4.19 eV all of them do, a spread of 0.26 eV. By axis, it is first reached at 3.95 eV across c and 4.19 eV along c. In between, the strongest absorption falls back to 1.5 per μm, at 4.12 eV.", "Up to 11 eV, the mean ε₂, smoothed by 0.1 eV, has peaks of 0.63 at 4.8 eV, 4.2 at 7.4 eV, 4.6 at 8.4 eV and 4.6 at 10.5 eV.", "The order of its spins splits polarisations that the given structure makes alike, so the spread of the onsets is unsure, and the birefringence may owe something to that order.", "The remaining notes are on the crystal's structure and ground state.", "In rougher runs, whose k-points may differ, another magnetic order lies only 1.7 meV per Cr above the one that is given, and has a gap in r²SCAN+U that is about 0.4 eV narrower."]}, "run_times": {"this_property": ["HSE06 single point with band energies (28 atoms, 18 k-points, bands at 7 k-points, spin-polarised): 43 s on 16 vCPUs (AMD EPYC).", "r²SCAN+U single point with independent-particle optics (28 atoms, 100 k-points, 50-point k-mesh for the optics, 269 bands, k·p interpolation between the k-points, spin-polarised): 3.9 min on 16 vCPUs (Intel Xeon).", "r²SCAN+U single point with independent-particle optics (28 atoms, 100 k-points, 1 k-point for the optics, 106 empty bands, spin-polarised): 61 s on 16 vCPUs (AMD EPYC).", "Together these used 90 vCPU-minutes."]}}